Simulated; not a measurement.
{"material": "amorphous Si₆₆Ca₃₄ oxynitride with 59% N", "nominal_atomic_percent": {"Ca": 14.9, "N": 33.14, "O": 23.03, "Si": 28.92}, "how_its_cells_were_made": "The learned potential PET-MAD-S 1.6 cooled 6 melts of about 103 atoms (starting temperature 3400 to 4400 K) at 75 to 96 K/ps, with its pressure corrected to DFT's, to 45% of their starting temperature, and then to 300 K in a few ps. VASP, in r²SCAN+rVV10 without spin, then relaxed each glass's atoms and volume at 0 K. Springs kept the hot anions from pairing. So fast a quench leaves more disorder than a real glass has, and the composition may really crystallise or unmix.", "cell": "Number 1 of 6. One cell's values scatter about the glass's.", "atoms_in_the_cell": {"Ca": 15, "N": 34, "O": 24, "Si": 30}, "structure": {"method": "A learned potential's quench, last relaxed in r²SCAN+rVV10 by our DFT code.", "cubic_cell_side_angstrom": 10.995, "positions_angstrom": {"Ca": [[8.87, 6.59, 1.57], [7.29, 1.15, 2.27], [0.38, 0.91, 8.7], [5.01, 9.26, 0.47], [9.21, 4.1, 6.97], [3.64, 1.5, 0.71], [10.53, 1.39, 4.99], [1.29, 8.99, 0.81], [6.23, 7.37, 7.46], [8.32, 4.12, 3.51], [10.35, 7.56, 7.01], [1.03, 6.35, 3.2], [3.12, 4.88, 10.75], [2.36, 8.63, 5.79], [8.68, 9.41, 10.22]], "N": [[1.22, 1.97, 3.46], [4.86, 4.53, 4.59], [2.14, 2.12, 6.63], [3.47, 6.94, 4.59], [2.64, 1.05, 9.42], [2.1, 4.35, 4.18], [5.72, 9.61, 7.21], [5.45, 3.85, 10.34], [9.47, 2.1, 9.18], [3.89, 0.98, 4.81], [2.57, 8.96, 9.74], [6.27, 7.91, 5.05], [7.41, 5.28, 5.79], [4.5, 9.52, 4.46], [8.74, 1.52, 6.7], [2.58, 10.48, 7.22], [6.51, 0.23, 5.21], [9.59, 7.15, 10.45], [10.21, 8.18, 2.53], [0.21, 10.78, 2.18], [6.97, 5.96, 9.26], [2.86, 10.74, 2.35], [4.77, 1.38, 7.46], [10.5, 4.39, 10.71], [8.83, 10.65, 1.35], [10.3, 2.21, 0.89], [6.32, 3.4, 2.21], [9.84, 5.73, 8.37], [4.63, 6.86, 0.04], [1.75, 3.78, 1.35], [5.26, 4.71, 7.45], [6.37, 2.67, 5.57], [9.02, 7.4, 5.2], [2.63, 4.91, 6.44]], "O": [[0.03, 3.56, 5.83], [4.71, 10.51, 9.46], [1.45, 7.69, 7.6], [5.35, 0.13, 2.23], [2.48, 7.18, 1.66], [3.42, 6.3, 8.66], [8.52, 1.86, 4.06], [1.47, 10.83, 4.82], [4.21, 5.22, 2.1], [7.32, 3.27, 8.28], [0.5, 7.98, 4.88], [8.33, 8.07, 8.24], [1.25, 6.43, 9.97], [7.97, 3.21, 0.2], [7.53, 6.18, 3.29], [9.56, 9.95, 4.19], [4.99, 7.79, 2.48], [3.78, 2.8, 2.66], [3.14, 3.6, 8.69], [10.31, 4.72, 2.39], [6.96, 5.58, 0.8], [7.09, 0.56, 8.78], [10.78, 10.72, 10.51], [6.92, 8.16, 10.93]], "Si": [[8.6, 6.7, 9.09], [1.5, 0.36, 3.14], [0.07, 3.78, 1.25], [7.67, 1.5, 5.41], [5.64, 10.99, 8.17], [6.57, 3.98, 0.63], [2.16, 3.21, 2.89], [10.03, 8.29, 4.26], [7.57, 6.7, 4.8], [10.3, 0.51, 0.88], [4.92, 3.98, 2.95], [2.19, 7.46, 8.99], [2.56, 0.58, 5.89], [1.63, 3.63, 5.77], [3.59, 4.92, 7.78], [5.24, 1.39, 5.75], [9.47, 3.0, 10.57], [9.79, 9.85, 2.53], [4.21, 10.86, 3.4], [5.92, 9.62, 5.54], [3.36, 5.32, 4.91], [6.02, 4.32, 5.87], [6.23, 4.36, 8.9], [4.05, 6.77, 1.6], [4.79, 7.87, 4.11], [8.12, 1.78, 8.26], [10.65, 5.9, 9.89], [3.22, 2.01, 8.11], [6.27, 6.67, 10.75], [3.02, 10.39, 8.89]]}}, "density": {"method": "The volume that VASP's r²SCAN+rVV10 gave after the learned potential's quench.", "known_error": "It was 4% from the measured density (root mean square) in 45 oxide glasses and dense films.", "g_per_cm3": 2.88}, "thermal_conductivity": {"method": "Calculated by the harmonic theory of Allen and Feldman, in r²SCAN+rVV10 without spin, by our plane-wave PAW DFT code. That relaxed the cell's atoms again at its volume, to 0.003 eV/Å, and found its force constants by perturbation theory, at 500 eV and Γ. They were interpolated to 4×4×4 wavevectors, with the long-ranged forces of the Born charges. A mode's diffusivity sums its couplings to the others by the heat flux, and we gave that sum's delta function a Gaussian's standard deviation of 1.4 meV, which is four spacings of the lower half of the modes. The modes have Bose–Einstein statistics, and the structure is frozen at every temperature. Anharmonicity, the long free paths of sound waves, any electrons' heat and a film's interfaces are left out.", "known_error": "It usually reads low, and it failed its check on films. For about 55 bulk oxide glasses at room temperature, it gave a median 0.8 of the measured value, and 0.65 to 1.1 for eight in ten. About a quarter of those were measured as diffusivities, which we multiplied by our own heat capacities. For 19 oxide and nitride films the median was 0.8 too, but that range was 0.5 to 1.6, and it predicted the changes between one laboratory's films no better than assuming none. In–Zn and In–Ga–Zn oxides read 0.45 to 0.75, and no oxide of Hf or Zr could be checked. Other temperatures are nearly unchecked, and the cold values can be much lower still, as Si₃N₄'s was at 100 K.", "at_300_k_w_per_m_k": 0.935, "along_x_y_and_z_at_300_k_w_per_m_k": [0.928, 1.01, 0.863], "by_temperature_w_per_m_k": {"100 K": 0.436, "150 K": 0.628, "200 K": 0.764, "250 K": 0.862, "300 K": 0.935, "400 K": 1.03, "500 K": 1.09, "600 K": 1.13}}, "dielectric_response": {"method": "Perturbation theory in r²SCAN+rVV10 by our DFT code, on a shifted 2×2×2 mesh, with the ions' part from the harmonic modes at Γ. One soft mode can dominate that part in a cell.", "known_error": "These weren't themselves checked against measurements. In 356 oxide cells both constants were a median 2% above those of a method in VASP, whose static constant erred by about 25% against measured oxides. That one was 1.6 to 1.8 times too high for five of nine films with much La or Zr, and only 0.4 to 0.6 of the four highest measured constants, those of Nb₂O₅, SrTa₂O₆, LaLuO₃ and a bismuth borate.", "electronic_dielectric_constant": 3.44, "static_dielectric_constant": 10.2, "mean_born_charges_e": {"Ca": 2.41, "N": -2.32, "O": -2.01, "Si": 3.03}}, "run_times": ["r²SCAN+rVV10 relaxation, perturbation theory with a field and Allen–Feldman sums in our DFT code (103 atoms): 421 s on 16 vCPUs (AMD EPYC)."]}